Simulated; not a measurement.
{"formula": "InTaO4", "space_group": "P2/c", "property": "relaxed structure and ground state", "method": {"name": "r²SCAN", "program": "VASP 6.6.1", "in_general": "The crystal is relaxed with density functional theory in VASP, a plane-wave PAW code, using r²SCAN, a meta-GGA functional, with spin. DFT starts from a learned potential's guess (PET-MAD or PET-OMat) where that lies near the starting structure, and from the starting structure too where the guess goes far. A few collinear magnetic orders are tried wherever a moment survives, and the relaxation keeps the starting symmetry unless such an order lowers it. All this is at 0 K, for perfectly ordered crystals, without zero-point energy, spin–orbit coupling, a Hubbard U or long-range dispersion forces. VASP gives the energies, forces and stresses, and our own optimiser moves the atoms and the cell, with the stress corrected for the finite cutoff."}, "values": {"volume_Å3_per_atom": 12.11, "density_g_per_cm3": 8.22, "formation_energy_eV_per_atom": -2.637, "cohesive_energy_eV_per_atom": 6.22, "band_gap_eV": 4.24, "least_direct_gap_eV": 4.42, "magnetic_order": "none"}, "structure": {"cell": {"a": 4.842, "b": 5.803, "c": 5.172, "beta": 91.32}, "sites": [["In", "2e", 0, 0.1765, 0.25], ["Ta", "2f", 0.5, 0.6725, 0.25], ["O", "4g", 0.2403, 0.1204, 0.5993], ["O", "4g", 0.2856, 0.3969, 0.0636]], "relaxed_in": "r²SCAN", "starting_structure": "a measured one from the Crystallography Open Database", "before_relaxation": {"space_group": "P2/c", "cell": {"a": 4.83, "b": 5.775, "c": 5.157, "beta": 91.43}, "sites": [["In", "2e", 0, 0.1784, 0.25], ["Ta", "2f", 0.5, 0.674, 0.25], ["O", "4g", 0.2398, 0.1191, 0.5986], ["O", "4g", 0.2848, 0.397, 0.0632]]}}, "measured": ["Measured at an unlisted temperature: a = 4.830 Å, b = 5.775 Å, c = 5.157 Å and β = 91.43° (Malingowski et al., Inorganic Chemistry, 2012; COD 4329321). The relaxed volume is 1.0% larger. In the measured cell, the relaxed fractional coordinates put every atom within 0.02 Å of its measured place."], "notes_on_the_results": {"notes": ["Relaxed InTaO₄: space group P2/c, 12 atoms in the primitive cell, 12.11 Å³ per atom, 8.22 g/cm³", "Neighbours: In has 6 O (2 at 2.13, 2 at 2.15 and 2 at 2.23 Å) [InO₆ octahedron, angles 79 to 106°]. Ta has 6 O (2 at 1.89, 2 at 1.99 and 2 at 2.13 Å) [TaO₆ octahedron, uneven bonds, angles 75 to 101°]. O1 has 1 Ta at 1.89 Å and 2 In at 2.15 and 2.23 Å. O2 has 2 Ta at 1.99 and 2.13 Å and 1 In at 2.13 Å. The shortest Ta–Ta distance is 3.27 Å, In–In 3.30 Å and In–Ta 3.61 Å.", "Formation energy: −2.637 eV per atom, from tetragonal In (space group I4/mmm), bcc Ta (space group Im-3m) and O₂ molecules.", "Magnetism: no moments survive from a start with parallel spins.", "Band gap (r²SCAN): 4.24 eV, indirect, from a point near k = (0.33, 0, −0.26) to a point near k = (0.13, 0, 0.45). The least direct gap is 4.42 eV, at a point near k = (0.09, 0, 0.4). Here k is in the reciprocal axes of the conventional cell."]}, "run_times": {"this_calculation": ["VASP, r²SCAN single point, 2 runs (12 atoms): 2.9 min (36 k-points, spin-polarised, light settings) and 3.9 min (150 k-points) on 4 vCPUs.", "The learned potential PET-OMat, finite-difference Hessian to precondition DFT's relaxation (12 atoms): 8 s on 4 vCPUs (Intel Xeon).", "VASP, r²SCAN relaxation (12 atoms, 36 k-points, 9 steps): 6.8 min on 16 vCPUs (Intel Xeon).", "VASP, r²SCAN single point with band energies (12 atoms, 72 k-points, bands at 190 k-points): 7.8 min on 16 vCPUs (AMD EPYC).", "Together these used 4.3 vCPU-hours."]}}